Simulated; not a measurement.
{"formula": "LaNi2Ga", "space_group": "Pmma", "property": "plasma frequency and Fermi velocity", "method": {"name": "r²SCAN", "program": "The DFT code and BoltzTraP2 26.3.1", "known_error": "In our tests on 28 metals, its plasma frequencies missed the measured ones by 13% in the median and were mostly too high, most of all in the magnets Fe and FeSn, at 1.7 and 2.6 times the measured."}, "notes": ["BoltzTraP2 interpolated the bands from 616 irreducible k-points. The sums over the Fermi surface are at 300 K, without spin–orbit coupling. The plasma frequency is Drude's, unscreened. All electrons are taken to have one mean free path λ, which isn't calculated. Correlations that make electrons heavier are left out."], "caution": "The crystal's structure or ground state is in some doubt; see the notes after the results.", "values": {"plasma_frequency_eV": 3.53, "rms_fermi_velocity_1e5_m_per_s": 4.11, "resistivity_times_mean_free_path_1e-16_ohm_m2": 17.5, "lowest_plasma_frequency_eV": 3.16, "highest_plasma_frequency_eV": 3.73, "resistivity_times_mean_free_path_along_best_axis_1e-16_ohm_m2": 15.6, "resistivity_times_mean_free_path_along_worst_axis_1e-16_ohm_m2": 21.0}, "structure": {"cell": {"a": 5.175, "b": 4.022, "c": 6.8}, "sites": [["La", "2e", 0.25, 0, 0.2998], ["Ni", "2b", 0, 0.5, 0], ["Ni", "2e", 0.25, 0, 0.8854], ["Ga", "2f", 0.25, 0.5, 0.69]], "relaxed_in": "r²SCAN", "starting_structure": "a calculated one from the Alexandria database"}, "ground_state": {"method": "r²SCAN", "program": "dft", "energy_above_hull_meV_per_atom": 5, "magnetic_order": "none"}, "notes_on_the_results": {"notes": ["The plasma frequency is 3.73 eV along b, 3.67 along a and 3.16 along c, with a root mean square of 3.53. On their own k-mesh, these sums have 0.50 states per eV and atom at the Fermi level.", "The resistivity times λ is 15.6 × 10⁻¹⁶ Ω m² along b, 16.8 along a and 21.0 along c, with a harmonic mean of 17.5.", "The remaining notes are on the crystal's structure and ground state.", "Learned potentials relaxed some other structures of this formula and put them higher, and DFT didn't calculate them, so one may still be lower."]}, "run_times": {"this_property": ["r²SCAN single point with band energies (8 atoms, 320 k-points, bands at 100 k-points): 24 s on 4 vCPUs (AMD EPYC).", "r²SCAN single point with band energies, 4 runs (8 atoms, 320 k-points): from 9 s (bands at 240 k-points) to 17 s (bands at 616 k-points) on 16 vCPUs (AMD EPYC), summing to 53 s.", "BoltzTraP2, band interpolation and Boltzmann transport, 3 runs (8 atoms, 8 bands): from 4 s (100 irreducible k-points) to 5 s (616 irreducible k-points) on 4 vCPUs (Intel Xeon), summing to 13 s.", "Together these used 17 vCPU-minutes."]}}